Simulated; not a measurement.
{"series": "dissociative adsorption, as the face changes (reaction: GeH₃CH₃(g) → GeH₂CH₃* + H*; crystal: Si; cover of the other sites: none)", "what_changes": "the face", "about": "These values are gathered from the members' own records, and the series may have further members that aren't given here. A pair of members is compared in the methods that have both. The methods disagree on it if two put it in opposite orders, each by more than any stated margin, and it's otherwise too close to tell if one is within that margin. Signs are counted likewise. A percentage is null where the mean size is within the margin. Agreement between methods doesn't show that they're right.", "quantities": [{"quantity": "the barrier from the lowest earlier minimum on the surface to the saddle, in eV", "methods_and_checks": ["Plane-wave PAW DFT on slabs in the DFT code, with no zero-point terms. A learned potential proposed the structures, r²SCAN+rVV10 converged them, and any other method is a single point on those. This sort of step missed our check against measurements. Against 3 measured activation energies of hydrides' and HCl's sticking on Si(001) and Ge(001), with zero-point terms added and the lowest of our mechanisms for each, r²SCAN+rVV10 was off by 0.33 eV on average (98% of their mean size), and too low in each. On the same structures the error was 0.26 eV (77%) in HSE06-D3(BJ), 0.21 eV (62%) in rev-vdW-DF2, 0.19 eV (57%) in RPBE. An apparent activation energy of sticking is only a rough measure of the saddle's energy from the gas. RPBE has no dispersion term, so can put a state that dispersion binds, as it does a large adsorbed molecule, far too high. The methods' agreement is therefore also counted without it."], "members": [{"member": "(001)-2×1, at the two atoms of one dimer (bare Si and bare Si)", "r²SCAN+rVV10": 0.37, "HSE06-D3(BJ)": 0.41, "rev-vdW-DF2": 0.4, "RPBE": 0.21}, {"member": "(111)-2×2 with adatoms, at an adatom and the nearest rest atom (bare Si and bare Si)", "r²SCAN+rVV10": 0.76, "HSE06-D3(BJ)": 0.77, "rev-vdW-DF2": 0.75, "RPBE": 0.79}], "agreement": {"margin": 0.03, "all methods but RPBE": {"on_each_member's_sign": {"agree": 2, "disagree": 0}, "on_each_pair's_order": {"agree": 1, "disagree": 0}}, "all methods": {"on_each_member's_sign": {"agree": 2, "disagree": 0}, "on_each_pair's_order": {"agree": 1, "disagree": 0}}, "HSE06-D3(BJ) against r²SCAN+rVV10": {"on_each_member's_sign": {"agree": 2, "disagree": 0}, "on_each_pair's_order": {"agree": 1, "disagree": 0}, "mean_difference": 0.025, "mean_absolute_difference_as_percent_of_the_mean_size": 4.4, "mean_absolute_difference_in_changes_between_members_as_percent_of_their_mean_size": 7.7}, "rev-vdW-DF2 against r²SCAN+rVV10": {"on_each_member's_sign": {"agree": 2, "disagree": 0}, "on_each_pair's_order": {"agree": 1, "disagree": 0}, "mean_difference": 0.01, "mean_absolute_difference_as_percent_of_the_mean_size": 3.5, "mean_absolute_difference_in_changes_between_members_as_percent_of_their_mean_size": 10.3}, "RPBE against r²SCAN+rVV10": {"on_each_member's_sign": {"agree": 2, "disagree": 0}, "on_each_pair's_order": {"agree": 1, "disagree": 0}, "mean_difference": -0.065, "mean_absolute_difference_as_percent_of_the_mean_size": 16.8, "mean_absolute_difference_in_changes_between_members_as_percent_of_their_mean_size": 48.7}}}, {"quantity": "the largest rise on the whole way from the reactants to the products, any desorption included, in eV", "methods_and_checks": ["Plane-wave PAW DFT on slabs in the DFT code, with no zero-point terms. A learned potential proposed the structures, r²SCAN+rVV10 converged them, and any other method is a single point on those. This sort of step missed our check against measurements. Against 3 measured activation energies of hydrides' and HCl's sticking on Si(001) and Ge(001), with zero-point terms added and the lowest of our mechanisms for each, r²SCAN+rVV10 was off by 0.33 eV on average (98% of their mean size), and too low in each. On the same structures the error was 0.26 eV (77%) in HSE06-D3(BJ), 0.21 eV (62%) in rev-vdW-DF2, 0.19 eV (57%) in RPBE. An apparent activation energy of sticking is only a rough measure of the saddle's energy from the gas. RPBE has no dispersion term, so can put a state that dispersion binds, as it does a large adsorbed molecule, far too high. The methods' agreement is therefore also counted without it."], "members": [{"member": "(001)-2×1, at the two atoms of one dimer (bare Si and bare Si)", "r²SCAN+rVV10": 0.37, "HSE06-D3(BJ)": 0.41, "rev-vdW-DF2": 0.4, "RPBE": 0.21}, {"member": "(111)-2×2 with adatoms, at an adatom and the nearest rest atom (bare Si and bare Si)", "r²SCAN+rVV10": 0.76, "HSE06-D3(BJ)": 0.77, "rev-vdW-DF2": 0.75, "RPBE": 0.92}], "agreement": {"margin": 0.03, "all methods but RPBE": {"on_each_member's_sign": {"agree": 2, "disagree": 0}, "on_each_pair's_order": {"agree": 1, "disagree": 0}}, "all methods": {"on_each_member's_sign": {"agree": 2, "disagree": 0}, "on_each_pair's_order": {"agree": 1, "disagree": 0}}, "HSE06-D3(BJ) against r²SCAN+rVV10": {"on_each_member's_sign": {"agree": 2, "disagree": 0}, "on_each_pair's_order": {"agree": 1, "disagree": 0}, "mean_difference": 0.025, "mean_absolute_difference_as_percent_of_the_mean_size": 4.4, "mean_absolute_difference_in_changes_between_members_as_percent_of_their_mean_size": 7.7}, "rev-vdW-DF2 against r²SCAN+rVV10": {"on_each_member's_sign": {"agree": 2, "disagree": 0}, "on_each_pair's_order": {"agree": 1, "disagree": 0}, "mean_difference": 0.01, "mean_absolute_difference_as_percent_of_the_mean_size": 3.5, "mean_absolute_difference_in_changes_between_members_as_percent_of_their_mean_size": 10.3}, "RPBE against r²SCAN+rVV10": {"on_each_member's_sign": {"agree": 2, "disagree": 0}, "on_each_pair's_order": {"agree": 1, "disagree": 0}, "mean_difference": 0.0, "mean_absolute_difference_as_percent_of_the_mean_size": 28.3, "mean_absolute_difference_in_changes_between_members_as_percent_of_their_mean_size": 82.1}}}, {"quantity": "the saddle's energy from the gas, in eV", "methods_and_checks": ["Plane-wave PAW DFT on slabs in the DFT code, with no zero-point terms. A learned potential proposed the structures, r²SCAN+rVV10 converged them, and any other method is a single point on those. This sort of step missed our check against measurements. Against 3 measured activation energies of hydrides' and HCl's sticking on Si(001) and Ge(001), with zero-point terms added and the lowest of our mechanisms for each, r²SCAN+rVV10 was off by 0.33 eV on average (98% of their mean size), and too low in each. On the same structures the error was 0.26 eV (77%) in HSE06-D3(BJ), 0.21 eV (62%) in rev-vdW-DF2, 0.19 eV (57%) in RPBE. An apparent activation energy of sticking is only a rough measure of the saddle's energy from the gas. RPBE has no dispersion term, so can put a state that dispersion binds, as it does a large adsorbed molecule, far too high. The methods' agreement is therefore also counted without it."], "members": [{"member": "(001)-2×1, at the two atoms of one dimer (bare Si and bare Si)", "r²SCAN+rVV10": -0.32, "HSE06-D3(BJ)": -0.41, "rev-vdW-DF2": -0.24, "RPBE": 0.23}, {"member": "(111)-2×2 with adatoms, at an adatom and the nearest rest atom (bare Si and bare Si)", "r²SCAN+rVV10": 0.43, "HSE06-D3(BJ)": 0.3, "rev-vdW-DF2": 0.4, "RPBE": 0.92}], "agreement": {"margin": 0.03, "all methods but RPBE": {"on_each_member's_sign": {"agree": 2, "disagree": 0}, "on_each_pair's_order": {"agree": 1, "disagree": 0}}, "all methods": {"on_each_member's_sign": {"agree": 1, "disagree": 1}, "on_each_pair's_order": {"agree": 1, "disagree": 0}}, "HSE06-D3(BJ) against r²SCAN+rVV10": {"on_each_member's_sign": {"agree": 2, "disagree": 0}, "on_each_pair's_order": {"agree": 1, "disagree": 0}, "mean_difference": -0.11, "mean_absolute_difference_as_percent_of_the_mean_size": 29.3, "mean_absolute_difference_in_changes_between_members_as_percent_of_their_mean_size": 5.3}, "rev-vdW-DF2 against r²SCAN+rVV10": {"on_each_member's_sign": {"agree": 2, "disagree": 0}, "on_each_pair's_order": {"agree": 1, "disagree": 0}, "mean_difference": 0.025, "mean_absolute_difference_as_percent_of_the_mean_size": 14.7, "mean_absolute_difference_in_changes_between_members_as_percent_of_their_mean_size": 14.7}, "RPBE against r²SCAN+rVV10": {"on_each_member's_sign": {"agree": 1, "disagree": 1}, "on_each_pair's_order": {"agree": 1, "disagree": 0}, "mean_difference": 0.52, "mean_absolute_difference_as_percent_of_the_mean_size": 138.7, "mean_absolute_difference_in_changes_between_members_as_percent_of_their_mean_size": 8.0}}}, {"quantity": "the adsorption energy, in eV", "methods_and_checks": ["Plane-wave PAW DFT on slabs in the DFT code, with no zero-point terms. A learned potential proposed the structures, r²SCAN+rVV10 converged them, and any other method is a single point on those. This sort of step missed our check against measurements. Against 3 measured activation energies of hydrides' and HCl's sticking on Si(001) and Ge(001), with zero-point terms added and the lowest of our mechanisms for each, r²SCAN+rVV10 was off by 0.33 eV on average (98% of their mean size), and too low in each. On the same structures the error was 0.26 eV (77%) in HSE06-D3(BJ), 0.21 eV (62%) in rev-vdW-DF2, 0.19 eV (57%) in RPBE. An apparent activation energy of sticking is only a rough measure of the saddle's energy from the gas. RPBE has no dispersion term, so can put a state that dispersion binds, as it does a large adsorbed molecule, far too high. The methods' agreement is therefore also counted without it."], "members": [{"member": "(001)-2×1, at the two atoms of one dimer (bare Si and bare Si)", "r²SCAN+rVV10": -0.69, "HSE06-D3(BJ)": -0.82, "rev-vdW-DF2": -0.64, "RPBE": 0.01}, {"member": "(111)-2×2 with adatoms, at an adatom and the nearest rest atom (bare Si and bare Si)", "r²SCAN+rVV10": -0.33, "HSE06-D3(BJ)": -0.48, "rev-vdW-DF2": -0.35, "RPBE": 0.13}], "agreement": {"margin": 0.03, "all methods but RPBE": {"on_each_member's_sign": {"agree": 2, "disagree": 0}, "on_each_pair's_order": {"agree": 1, "disagree": 0}}, "all methods": {"on_each_member's_sign": {"agree": 0, "disagree": 1, "too_close_to_tell": 1}, "on_each_pair's_order": {"agree": 1, "disagree": 0}}, "HSE06-D3(BJ) against r²SCAN+rVV10": {"on_each_member's_sign": {"agree": 2, "disagree": 0}, "on_each_pair's_order": {"agree": 1, "disagree": 0}, "mean_difference": -0.14, "mean_absolute_difference_as_percent_of_the_mean_size": 27.5, "mean_absolute_difference_in_changes_between_members_as_percent_of_their_mean_size": 5.6}, "rev-vdW-DF2 against r²SCAN+rVV10": {"on_each_member's_sign": {"agree": 2, "disagree": 0}, "on_each_pair's_order": {"agree": 1, "disagree": 0}, "mean_difference": 0.015, "mean_absolute_difference_as_percent_of_the_mean_size": 6.9, "mean_absolute_difference_in_changes_between_members_as_percent_of_their_mean_size": 19.4}, "RPBE against r²SCAN+rVV10": {"on_each_member's_sign": {"agree": 0, "disagree": 1, "too_close_to_tell": 1}, "on_each_pair's_order": {"agree": 1, "disagree": 0}, "mean_difference": 0.58, "mean_absolute_difference_as_percent_of_the_mean_size": 113.7, "mean_absolute_difference_in_changes_between_members_as_percent_of_their_mean_size": 66.7}}}, {"quantity": "the reaction energy, in eV", "methods_and_checks": ["Plane-wave PAW DFT on slabs in the DFT code, with no zero-point terms. A learned potential proposed the structures, r²SCAN+rVV10 converged them, and any other method is a single point on those. This sort of step missed our check against measurements. Against 3 measured activation energies of hydrides' and HCl's sticking on Si(001) and Ge(001), with zero-point terms added and the lowest of our mechanisms for each, r²SCAN+rVV10 was off by 0.33 eV on average (98% of their mean size), and too low in each. On the same structures the error was 0.26 eV (77%) in HSE06-D3(BJ), 0.21 eV (62%) in rev-vdW-DF2, 0.19 eV (57%) in RPBE. An apparent activation energy of sticking is only a rough measure of the saddle's energy from the gas. RPBE has no dispersion term, so can put a state that dispersion binds, as it does a large adsorbed molecule, far too high. The methods' agreement is therefore also counted without it."], "members": [{"member": "(001)-2×1, at the two atoms of one dimer (bare Si and bare Si)", "r²SCAN+rVV10": -2.49, "HSE06-D3(BJ)": -2.56, "rev-vdW-DF2": -2.26, "RPBE": -1.77}, {"member": "(111)-2×2 with adatoms, at an adatom and the nearest rest atom (bare Si and bare Si)", "r²SCAN+rVV10": -2.13, "HSE06-D3(BJ)": -2.36, "rev-vdW-DF2": -1.92, "RPBE": -1.41}], "agreement": {"margin": 0.03, "all methods but RPBE": {"on_each_member's_sign": {"agree": 2, "disagree": 0}, "on_each_pair's_order": {"agree": 1, "disagree": 0}}, "all methods": {"on_each_member's_sign": {"agree": 2, "disagree": 0}, "on_each_pair's_order": {"agree": 1, "disagree": 0}}, "HSE06-D3(BJ) against r²SCAN+rVV10": {"on_each_member's_sign": {"agree": 2, "disagree": 0}, "on_each_pair's_order": {"agree": 1, "disagree": 0}, "mean_difference": -0.15, "mean_absolute_difference_as_percent_of_the_mean_size": 6.5, "mean_absolute_difference_in_changes_between_members_as_percent_of_their_mean_size": 44.4}, "rev-vdW-DF2 against r²SCAN+rVV10": {"on_each_member's_sign": {"agree": 2, "disagree": 0}, "on_each_pair's_order": {"agree": 1, "disagree": 0}, "mean_difference": 0.22, "mean_absolute_difference_as_percent_of_the_mean_size": 9.5, "mean_absolute_difference_in_changes_between_members_as_percent_of_their_mean_size": 5.6}, "RPBE against r²SCAN+rVV10": {"on_each_member's_sign": {"agree": 2, "disagree": 0}, "on_each_pair's_order": {"agree": 1, "disagree": 0}, "mean_difference": 0.72, "mean_absolute_difference_as_percent_of_the_mean_size": 31.2, "mean_absolute_difference_in_changes_between_members_as_percent_of_their_mean_size": 0.0}}}]}